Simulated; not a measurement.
{"formula": "Yb2Co(SO4)2(TeO3)2", "space_group": "P-1", "property": "orbital make-up of the electronic states", "method": {"name": "r²SCAN+U (U = 2.3 eV on Co), with Löwdin's projections of the states", "program": "our DFT code", "known_error": "In our tests on eleven compounds of Cr to Ni, VASP's U, which acts on other orbitals than our DFT code's, gave the d states 1 to 9 points more of the valence edge, in one made the lowest empty state another band's, and moved the d states' centre up by up to 0.4 eV and the anion's p down by up to 0.6 in the five where those were compared, while another choice of orbitals often changes a share by 10 to 60% of itself."}, "notes": ["Our DFT code projects the states on free atoms' orbitals, made orthogonal by Löwdin's method, and our own script averages over energy, so counts and shares are approximate.", "A shell's centre is the mean energy of the middle 80% of its filled states, over all its element's atoms, and its marks are the means around their 10% and 90% points. Its count includes its share of the bonds, so a formally empty shell has one too.", "What a shell has below the lowest energy that is counted, as in the 2s bands of N, O and F, is left out, so its count can be short.", "Energies are from the valence-band top, and states are counted down to −12 eV, or −17 for Te 5s. A shell may have gaps between its marks, so its centre is a mean and needn't be a level. Weight in a distant band can pull a mark far out, and the centre too.", "The U lowers the filled states of the shell that it acts on and raises the empty ones, so these figures depend on its size.", "The shares of the highest filled and the lowest empty state are means over any states that are degenerate with them. Those within 0.3 eV can differ, since a flatter band nearby can outweigh that state.", "The rest of the states lies in shells that aren't named, such as most elements' outer s, or in no orbital, as between the atoms. Most metals' empty p shells aren't projected on, so their neighbours' counts and shares take in part of that weight.", "The d shell of Yb is wide enough to take in part of the neighbours' states, so its weight in the filled states can be too high.", "These states are calculated without spin–orbit coupling, which would split Te 5p and Yb 4f.", "The remaining notes are on the crystal's structure and ground state.", "r²SCAN binds trivalent Yb too weakly, by about 0.6 eV for each Yb atom beyond its usual error, and divalent YbCl₂ by 0.4, in our tests against measurement. It also puts Yb's filled 4f levels too high, which narrows the gap of a compound of divalent Yb or closes it.", "Beside the open 4f shell of trivalent Ce, Eu or Yb, the gap in r²SCAN+U usually opens at the 4f levels, and was 4 to 8 times too narrow in our tests on five oxides.", "r²SCAN+U can choose the wrong magnetic order, or give one to a crystal that really has none."], "caution": "The crystal's structure or ground state is in some doubt; see the notes after the results.", "values": {"filled_shells": {"Yb 5d": {"electrons_per_atom": 1.2, "centre_eV": -4.34, "lower_mark_eV": -8.4, "upper_mark_eV": -1.7}, "Yb 4f": {"electrons_per_atom": 13.0, "centre_eV": -1.95, "lower_mark_eV": -3.0, "upper_mark_eV": -0.9}, "Co 3d": {"electrons_per_atom": 7.2, "centre_eV": -2.3, "lower_mark_eV": -5.1, "upper_mark_eV": -0.2}, "Te 5s": {"electrons_per_atom": 1.3, "centre_eV": -8.57, "lower_mark_eV": -10.2, "upper_mark_eV": -1.8}, "Te 5p": {"electrons_per_atom": 1.9, "centre_eV": -4.5, "lower_mark_eV": -6.0, "upper_mark_eV": -1.6}, "S 3p": {"electrons_per_atom": 1.2, "centre_eV": -7.03, "lower_mark_eV": -7.5, "upper_mark_eV": -4.5}, "O 2p": {"electrons_per_atom": 4.9, "centre_eV": -3.4, "lower_mark_eV": -7.2, "upper_mark_eV": -1.2}}, "shares_within_0.3_eV_of_the_valence_band_top_percent": {"Co 3d": 60, "O 2p": 34, "Yb 4f": 1, "Te 5p": 1, "the rest": 2}, "shares_within_0.3_eV_of_the_conduction_band_bottom_percent": {"Yb 4f": 91, "O 2p": 7, "the rest": 1}, "shares_of_the_highest_filled_state_percent": {"Co 3d": 68, "O 2p": 28, "Te 5p": 1, "the rest": 1}, "shares_of_the_lowest_empty_state_percent": {"Yb 4f": 96, "O 2p": 2, "Te 5p": 1, "the rest": 1}, "other_spins_edge_below_the_valence_band_top_eV": 0.1, "other_spins_edge_above_the_conduction_band_bottom_eV": 3.37, "top_and_bottom_have_opposite_spins": true}, "structure": {"cell": {"a": 5.424, "b": 8.085, "c": 8.021, "alpha": 112.78, "beta": 107.15, "gamma": 96.86}, "sites": [["Yb", "2i", 0.339, 0.2668, 0.4722], ["Co", "1a", 0, 0, 0], ["Te", "2i", 0.3661, 0.7319, 0.8468], ["S", "2i", 0.0839, 0.783, 0.2734], ["O", "2i", 0.0519, 0.8008, 0.7607], ["O", "2i", 0.0385, 0.2182, 0.918], ["O", "2i", 0.1258, 0.3135, 0.6877], ["O", "2i", 0.2073, 0.9747, 0.4296], ["O", "2i", 0.2954, 0.6827, 0.2697], ["O", "2i", 0.3635, 0.5709, 0.6023], ["O", "2i", 0.4014, 0.0826, 0.1656]], "relaxed_in": "r²SCAN+U (U = 2.3 eV on Co)", "starting_structure": "a calculated one from the Alexandria database"}, "ground_state": {"method": "r²SCAN+U", "program": "our DFT code", "energy_above_hull_meV_per_atom": 0, "magnetic_order": "ferrimagnetic", "kind_of_order_is_decided_in_this_method": false}, "notes_on_the_results": {"notes": ["The remaining notes are on the crystal's structure and ground state.", "The magnetic order is undecided, since the lowest states are too close to rank with confidence.", "The electrons with a U may settle in several states, and this is the lowest that a search found in this cell."]}, "run_times": {"this_property": ["Our DFT code, r²SCAN+U single point with density of states (21 atoms, 120 k-points, 704-point k-mesh for the density of states, spin-polarised): 16 min on 16 vCPUs (Intel Xeon)."]}}